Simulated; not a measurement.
{"formula": "Sn5O(PO4)6", "space_group": "R-3", "property": "orbital make-up of the electronic states", "method": {"name": "r²SCAN, with Löwdin's projections of the states", "program": "our DFT code", "known_error": "In our tests on 61 crystals, our DFT code and VASP agreed within 0.05 eV on a centre and 1 point on a share nine times in ten, but another choice of orbitals often changes a share by 10 to 60% of itself, and typically moves a centre by 0.1 eV, or by 0.3 for an early metal's d and 0.7 for a metal's p."}, "notes": ["Our DFT code projects the states on free atoms' orbitals, made orthogonal by Löwdin's method, and our own script averages over energy, so counts and shares are approximate.", "A shell's centre is the mean energy of the middle 80% of its filled states, over all its element's atoms, and its marks are the means around their 10% and 90% points. Its count includes its share of the bonds, so a formally empty shell has one too.", "What a shell has below the lowest energy that is counted, as in the 2s bands of N, O and F, is left out, so its count can be short.", "Energies are from the valence-band top, and states are counted down to −12 eV, or −17 for Sn 5s. A shell may have gaps between its marks, so its centre is a mean and needn't be a level. Weight in a distant band can pull a mark far out, and the centre too.", "The shares of the highest filled and the lowest empty state are means over any states that are degenerate with them. Those within 0.3 eV can differ, since a flatter band nearby can outweigh that state.", "The rest of the states lies in shells that aren't named, such as most elements' outer s, or in no orbital, as between the atoms.", "These states are calculated without spin–orbit coupling, which would split Sn 5p.", "The remaining notes are on the crystal's structure and ground state.", "The gap in r²SCAN is typically 20 to 30% too narrow, by our tests."], "values": {"filled_shells": {"Sn 5s": {"electrons_per_atom": 0.6, "centre_eV": -7.96, "lower_mark_eV": -9.5, "upper_mark_eV": -4.1}, "Sn 5p": {"electrons_per_atom": 0.9, "centre_eV": -5.1, "lower_mark_eV": -7.8, "upper_mark_eV": -2.0}, "P 3p": {"electrons_per_atom": 1.0, "centre_eV": -4.93, "lower_mark_eV": -6.9, "upper_mark_eV": -2.4}, "O 2p": {"electrons_per_atom": 5.0, "centre_eV": -2.57, "lower_mark_eV": -6.7, "upper_mark_eV": -0.4}}, "shares_within_0.3_eV_of_the_valence_band_top_percent": {"O 2p": 98, "the rest": 1}, "shares_within_0.3_eV_of_the_conduction_band_bottom_percent": {"Sn 5s": 56, "O 2p": 22, "P 3p": 2, "Sn 5p": 1, "the rest": 19}, "shares_of_the_highest_filled_state_percent": {"O 2p": 99, "the rest": 1}, "shares_of_the_lowest_empty_state_percent": {"Sn 5s": 56, "O 2p": 19, "P 3p": 2, "the rest": 23}}, "structure": {"cell": {"a": 8.389, "c": 26.364}, "sites": [["Sn", "3a", 0, 0, 0], ["Sn", "6c", 0, 0, 0.1739], ["Sn", "6c", 0, 0, 0.4287], ["P", "18f", 0.0269, 0.2939, 0.9103], ["O", "3b", 0, 0, 0.5], ["O", "18f", 0.0363, 0.8027, 0.4035], ["O", "18f", 0.0858, 0.8661, 0.7805], ["O", "18f", 0.087, 0.8587, 0.1285], ["O", "18f", 0.0848, 0.2278, 0.9566]], "relaxed_in": "r²SCAN", "starting_structure": "a calculated one from the Materials Project"}, "ground_state": {"method": "r²SCAN", "program": "our DFT code", "energy_above_hull_meV_per_atom": 58, "magnetic_order": "none"}, "run_times": {"this_property": ["Our DFT code, r²SCAN single point with density of states (36 atoms, 4×4×4 k-mesh, 8×8×8 k-mesh for the density of states): 59 s on 16 vCPUs (AMD EPYC)."]}}